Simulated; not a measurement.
{"formula": "PrRuSn", "space_group": "Pnma", "property": "Bader charges", "method": {"name": "r²SCAN, with Bader's analysis of the density", "program": "our DFT code", "known_error": "In our tests on ten compounds of lanthanides with 4f in the core, our DFT code's charge on the lanthanide was 0.03 to 0.08 e higher than VASP's, and no other element's differed by more."}, "notes": ["A Bader charge is not an oxidation state: in a salt it's usually smaller, and in an alloy it also counts how the atoms share the space.", "Our own script averages the atoms' charges, and gives any maximum of the density on a bond between two like atoms of a non-metal or metalloid to those atoms.", "Electrons between the atoms, as in an electride, count as an atom's unless the density has a maximum there.", "The values leave out spin–orbit coupling.", "The remaining notes are on the crystal's structure and ground state.", "A real form can lie above another if it is made at high pressure or temperature. DFT can also misrank two forms, as r²SCAN puts rutile above anatase, and hcp Co above bcc.", "Pr is calculated as trivalent, with its 4f electrons held in the core, so their moment and levels are left out. Its PAW file is pslibrary's, regenerated with an added f projector that was set by agreement with VASP.", "The ground state's values with spin–orbit coupling are our DFT code's without it, plus the changes that VASP finds in r²SCAN, since our DFT code can't add it with our PAW files that hold 4f electrons in the core."], "caution": "The crystal's structure or ground state is in some doubt; see the notes after the results.", "values": {"mean_charges_e": {"Pr": 1.37, "Ru": -1.08, "Sn": -0.29}, "mean_basin_volumes_Å3": {"Pr": 21.4, "Ru": 23.4, "Sn": 24.0}}, "structure": {"cell": {"a": 7.696, "b": 4.864, "c": 7.352}, "sites": [["Pr", "4c", 0.0334, 0.25, 0.1904], ["Ru", "4c", 0.3506, 0.25, 0.9417], ["Sn", "4c", 0.1941, 0.25, 0.6129]], "relaxed_in": "r²SCAN", "starting_structure": "a calculated one from the Materials Project"}, "ground_state": {"method": "r²SCAN", "program": "our DFT code", "energy_above_hull_meV_per_atom": 58, "magnetic_order_without_4f_moments": "none"}, "notes_on_the_results": {"notes": ["The remaining notes are on the crystal's structure and ground state.", "Another structure of this formula, one built by analogy with a form of PrRuGe, in space group P4/nmm, lies 21 meV per atom below the crystal."]}, "run_times": {"this_property": ["Our DFT code, r²SCAN single point with Bader charges (12 atoms, 320 k-points): 17 s on 16 vCPUs (AMD EPYC)."]}}